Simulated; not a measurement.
{"material": "amorphous Nb₂O₅ on monolayer MoSe₂", "family": "amorphous insulators on monolayer channels", "design": {"channel": "MoSe2", "host": "Nb", "guest": null, "share": 0.2, "nitrogen": 0}, "what": "one periodic stack of amorphous Nb₂O₅ and monolayer MoSe₂, with two interfaces", "formula": "Mo12Nb34H8O89Se24", "method": "A stack is periodic, with one perfect trigonal prismatic sheet of 12 formula units between the two faces of a film of the insulator. The film was melted and quenched alone by the learned potential PET-MAD, with every mass set to 25 u, and four hydrogens on each face, which extra anions balance (two H₂O in an oxide). Restraints kept it within 21 Å, the anions apart, and each hydrogen on an anion near its face. That potential, with D3's dispersion, laid the sheet on the film and set the stack's height. Then r²SCAN+rVV10 relaxed its atoms for up to about eight steps at Γ, and r²SCAN at one other k-point lined up the sheet and the film's middle by the potentials at their atoms. The insulator's edges are medians over 6 cells of the glass alone, which PET-MAD quenched and r²SCAN relaxed. They are from PBE0 with 1/ε∞ of exact exchange, in one snapshot of PET-MAD's zero-point and 300 K vibrations. The sheet is cut from the 2H crystal, as r²SCAN+rVV10 relaxes that. Its edges are the free sheet's in HSE06, each moved as spin–orbit coupling moves r²SCAN's. The code is our DFT code, but for the crystal, the spin–orbit shifts and the glass's ε∞, which are VASP's.", "check_against_measurements": {"summary": "This method failed its check, against 20 barriers for holes by photoemission on MoS₂ and WS₂ of one or more layers. A change of insulator was 1.31 eV off (root mean square), where 0.5 was allowed and predicting no change gives 1.28. The values were 1.0 eV off, and the worst, one each of TiO₂ and ZnO, 2.5 eV. Three changes of channel on silica were 0.95 eV off, against 0.57. Six conduction edges by internal photoemission were from 0.4 eV too low to 1.4 eV too high. These figures are from before hydrogen was tethered to the anions in the melt. The channel's gap, which the barrier for electrons subtracts, is unchecked, as are the density, the permittivity and the bonds.", "properties": {}}, "caveats": ["The barriers rest on the dipoles of the film's faces, which the potential and the assumed amount of hydrogen set, and the standard errors leave that out. The potential feels no long-range field, and nothing keeps a film unpolarised. So a stack's barriers are for the film's middle, between faces whose own can differ by 2 eV. An insulator that is grown on a sheet may meet it quite differently, and its screening of the sheet's gap isn't included.", "A stack has a gap if r²SCAN gives it over 0.3 eV at its one k-point. The others are averaged in, and the mean is unsound if they are the majority.", "By our own rule, a cell is partly crystallised if its cations' strongest Bragg peak is over half a perfect crystal's. Glassy ones have 0.15 to 0.4 of it, and some lie between.", "The hybrid's gaps of these glasses can miss those of real films by about 2 eV either way. Silica's is 9.9 eV against a measured 8.9 (Afanas'ev and Stesmans, 2000).", "The quick quench leaves defects in some films, such as molecules of water, or silicon with under four anions."], "this_stack": {"electron_barrier_ev": -0.092, "hole_barrier_ev": 3.561, "r2scan_gap_at_one_k_point_ev": 0.975}, "mean_of_all_stacks": {"electron_barrier_ev": -0.175, "hole_barrier_ev": 3.644, "percent_with_a_gap": 100.0}, "partly_crystallised": false, "strongest_bragg_peak_of_the_cations": 0.288, "closest_pair_across_without_hydrogen": {"atoms": "Se–O", "angstrom": 3.0}, "hydrogens_on_no_anion": 0, "oxygens_with_two_or_more_hydrogens": 2, "quench_ps": 14.7, "structure_from_learned_potential": {"lattice_angstrom": [[11.46, 0.0, 0.0], [-5.73, 9.924, 0.0], [0.0, 0.0, 24.753]], "sites_fractional": [["Mo", 0.1747, 0.6515, 0.0647], ["Se", 0.8423, 0.3199, 0.9966], ["Se", 0.84, 0.3169, 0.1308], ["Mo", 0.3415, 0.9853, 0.064], ["Se", 0.0082, 0.6517, 0.9986], ["Se", 0.0075, 0.6517, 0.1317], ["Mo", 0.175, 0.1517, 0.0644], ["Se", 0.8402, 0.8161, 0.9982], ["Se", 0.8413, 0.8184, 0.1306], ["Mo", 0.3398, 0.4839, 0.065], ["Se", 0.0091, 0.1528, 0.9973], ["Se", 0.0071, 0.1512, 0.1307], ["Mo", 0.5072, 0.8178, 0.0633], ["Se", 0.1743, 0.4851, 0.9975], ["Se", 0.1728, 0.4841, 0.1316], ["Mo", 0.5078, 0.3182, 0.0646], ["Se", 0.1742, 0.9849, 0.9974], ["Se", 0.1754, 0.9855, 0.1314], ["Mo", 0.6734, 0.6501, 0.0645], ["Se", 0.3416, 0.3186, 0.9982], ["Se", 0.3409, 0.3177, 0.1318], ["Mo", 0.8418, 0.9849, 0.0631], ["Se", 0.5055, 0.6487, 0.9978], ["Se", 0.5074, 0.6524, 0.1312], ["Mo", 0.6751, 0.152, 0.0629], ["Se", 0.3399, 0.8178, 0.997], ["Se", 0.3425, 0.8196, 0.1309], ["Mo", 0.8407, 0.4844, 0.0645], ["Se", 0.5073, 0.1523, 0.9968], ["Se", 0.509, 0.1513, 0.1302], ["Mo", 0.0084, 0.8185, 0.0646], ["Se", 0.6741, 0.4842, 0.9975], ["Se", 0.6742, 0.4846, 0.1316], ["Mo", 0.0075, 0.3185, 0.0641], ["Se", 0.6745, 0.9843, 0.9957], ["Se", 0.6756, 0.9848, 0.1282], ["Nb", 0.4645, 0.3477, 0.4282], ["O", 0.1744, 0.0884, 0.7006], ["O", 0.1859, 0.0832, 0.8178], ["O", 0.6651, 0.255, 0.7488], ["Nb", 0.3313, 0.2769, 0.8315], ["O", 0.9242, 0.9466, 0.8849], ["Nb", 0.5127, 0.6022, 0.8416], ["O", 0.3875, 0.8959, 0.3361], ["O", 0.0948, 0.2554, 0.4005], ["Nb", 0.6655, 0.0266, 0.5979], ["O", 0.8737, 0.6899, 0.3695], ["O", 0.0009, 0.2331, 0.6701], ["O", 0.2591, 0.53, 0.7014], ["O", 0.241, 0.1799, 0.4422], ["O", 0.6836, 0.0077, 0.6719], ["O", 0.246, 0.7218, 0.6215], ["O", 0.9753, 0.8177, 0.8039], ["O", 0.8307, 0.5122, 0.7654], ["O", 0.9165, 0.4909, 0.4153], ["O", 0.5756, 0.1283, 0.3758], ["Nb", 0.0041, 0.3906, 0.4059], ["Nb", 0.301, 0.7386, 0.3796], ["O", 0.4801, 0.433, 0.8684], ["O", 0.4464, 0.1997, 0.8103], ["O", 0.0152, 0.8238, 0.6978], ["O", 0.6178, 0.0134, 0.2391], ["O", 0.016, 0.9825, 0.3643], ["O", 0.7826, 0.5144, 0.5063], ["O", 0.2244, 0.3324, 0.5285], ["Nb", 0.7498, 0.0139, 0.2759], ["Nb", 0.9659, 0.3489, 0.624], ["Nb", 0.7766, 0.5235, 0.5845], ["O", 0.3347, 0.569, 0.8532], ["O", 0.0347, 0.5872, 0.8777], ["O", 0.0303, 0.3437, 0.4828], ["O", 0.4222, 0.5416, 0.6011], ["O", 0.328, 0.6287, 0.3327], ["O", 0.8992, 0.1874, 0.2714], ["O", 0.7007, 0.9214, 0.4464], ["O", 0.889, 0.9594, 0.6672], ["O", 0.3428, 0.4719, 0.2613], ["O", 0.6843, 0.6351, 0.8004], ["O", 0.6282, 0.7146, 0.5042], ["Nb", 0.5769, 0.8551, 0.7366], ["O", 0.4843, 0.7607, 0.67], ["O", 0.2958, 0.9256, 0.518], ["O", 0.2958, 0.2887, 0.6292], ["O", 0.8397, 0.2161, 0.4117], ["O", 0.961, 0.9148, 0.5787], ["O", 0.3686, 0.4265, 0.3839], ["Nb", 0.2431, 0.5519, 0.7828], ["O", 0.3092, 0.3754, 0.782], ["O", 0.5002, 0.8634, 0.5674], ["O", 0.8515, 0.6621, 0.8973], ["Nb", 0.1855, 0.5263, 0.5108], ["O", 0.9721, 0.0441, 0.4924], ["O", 0.521, 0.9704, 0.7647], ["O", 0.5856, 0.4165, 0.5894], ["O", 0.6411, 0.7382, 0.8823], ["Nb", 0.4286, 0.0796, 0.3314], ["Nb", 0.6784, 0.0569, 0.4152], ["O", 0.3653, 0.6342, 0.5138], ["O", 0.2272, 0.9993, 0.3362], ["O", 0.0734, 0.4126, 0.3343], ["O", 0.9223, 0.1897, 0.8685], ["O", 0.4579, 0.4209, 0.4932], ["Nb", 0.8826, 0.7963, 0.647], ["Nb", 0.1224, 0.9505, 0.7579], ["O", 0.0031, 0.8055, 0.2706], ["Nb", 0.295, 0.1275, 0.6449], ["O", 0.6428, 0.4764, 0.4095], ["Nb", 0.17, 0.7921, 0.5755], ["O", 0.1307, 0.6498, 0.518], ["Nb", 0.0218, 0.1181, 0.8532], ["O", 0.8084, 0.5766, 0.6601], ["O", 0.1385, 0.7431, 0.3719], ["O", 0.184, 0.5461, 0.4279], ["O", 0.5656, 0.1165, 0.5837], ["O", 0.8367, 0.1848, 0.5886], ["O", 0.1381, 0.4664, 0.5905], ["O", 0.7436, 0.919, 0.7627], ["O", 0.7669, 0.6944, 0.5786], ["O", 0.191, 0.2445, 0.3066], ["Nb", 0.4522, 0.0909, 0.5222], ["O", 0.4285, 0.8018, 0.4349], ["Nb", 0.7081, 0.5625, 0.729], ["O", 0.0577, 0.4261, 0.7857], ["Nb", 0.258, 0.4327, 0.3302], ["Nb", 0.4925, 0.1231, 0.7543], ["O", 0.9917, 0.7064, 0.5907], ["O", 0.6854, 0.9774, 0.346], ["O", 0.3988, 0.2228, 0.361], ["O", 0.2173, 0.9518, 0.6156], ["Nb", 0.3347, 0.6207, 0.6399], ["O", 0.373, 0.1825, 0.5618], ["Nb", 0.8205, 0.5854, 0.4355], ["O", 0.485, 0.1277, 0.2612], ["Nb", 0.8353, 0.8509, 0.5241], ["Nb", 0.1042, 0.2126, 0.4769], ["O", 0.8623, 0.4206, 0.5889], ["Nb", 0.8922, 0.0869, 0.717], ["Nb", 0.8731, 0.3737, 0.7616], ["O", 0.8408, 0.3512, 0.8468], ["O", 0.2793, 0.9542, 0.7564], ["O", 0.999, 0.087, 0.7743], ["O", 0.4903, 0.2145, 0.4644], ["Nb", 0.8297, 0.7658, 0.8527], ["O", 0.9365, 0.4175, 0.6884], ["Nb", 0.4117, 0.3864, 0.5703], ["O", 0.2337, 0.6967, 0.7859], ["O", 0.7821, 0.8775, 0.2491], ["O", 0.5492, 0.4268, 0.7199], ["O", 0.5801, 0.0424, 0.4818], ["Nb", 0.0364, 0.826, 0.3391], ["O", 0.7334, 0.9403, 0.549], ["O", 0.1927, 0.2505, 0.8836], ["O", 0.481, 0.6864, 0.7736], ["O", 0.4444, 0.1494, 0.6826], ["O", 0.8826, 0.7589, 0.4714], ["O", 0.8334, 0.1901, 0.755], ["O", 0.7213, 0.7208, 0.6923], ["Nb", 0.184, 0.1394, 0.3651], ["Nb", 0.548, 0.816, 0.4999], ["H", 0.8506, 0.8522, 0.2539], ["H", 0.5376, 0.0856, 0.245], ["H", 0.967, 0.2682, 0.2895], ["H", 0.3949, 0.5655, 0.2511], ["H", 0.8669, 0.2829, 0.8593], ["H", 0.9802, 0.6293, 0.8849], ["H", 0.0946, 0.6378, 0.8482], ["H", 0.9123, 0.4402, 0.8619]]}, "structure_after_r2scan": {"lattice_angstrom": [[11.46, 0.0, 0.0], [-5.73, 9.924, 0.0], [0.0, 0.0, 24.753]], "sites_fractional": [["Mo", 0.1891, 0.6278, 0.0679], ["Se", 0.8565, 0.2963, 0.0001], ["Se", 0.8544, 0.2937, 0.1346], ["Mo", 0.3553, 0.961, 0.0669], ["Se", 0.0222, 0.6282, 0.0014], ["Se", 0.0224, 0.6278, 0.1354], ["Mo", 0.1894, 0.1278, 0.0675], ["Se", 0.8551, 0.7943, 0.002], ["Se", 0.8563, 0.7951, 0.1352], ["Mo", 0.3542, 0.4603, 0.0682], ["Se", 0.0225, 0.1287, 0.0006], ["Se", 0.0229, 0.1283, 0.1347], ["Mo", 0.5222, 0.7949, 0.0673], ["Se", 0.1889, 0.4616, 0.0003], ["Se", 0.1879, 0.4608, 0.1354], ["Mo", 0.5226, 0.2954, 0.0675], ["Se", 0.1878, 0.9606, 0.0001], ["Se", 0.1901, 0.9618, 0.1349], ["Mo", 0.6887, 0.6274, 0.0684], ["Se", 0.356, 0.2951, 0.0007], ["Se", 0.3555, 0.2937, 0.1352], ["Mo", 0.8562, 0.9615, 0.0674], ["Se", 0.5212, 0.6262, 0.0013], ["Se", 0.5215, 0.6286, 0.135], ["Mo", 0.6894, 0.1283, 0.0665], ["Se", 0.355, 0.7936, 0.0], ["Se", 0.3563, 0.7957, 0.1347], ["Mo", 0.8551, 0.4615, 0.0679], ["Se", 0.522, 0.1286, 0.9997], ["Se", 0.5225, 0.1278, 0.1332], ["Mo", 0.0226, 0.7948, 0.0683], ["Se", 0.6891, 0.4621, 0.0005], ["Se", 0.6884, 0.4605, 0.1354], ["Mo", 0.0223, 0.2954, 0.0676], ["Se", 0.6895, 0.9608, 0.9995], ["Se", 0.6906, 0.9624, 0.133], ["Nb", 0.4539, 0.3522, 0.4303], ["O", 0.1634, 0.0947, 0.7008], ["O", 0.1819, 0.0925, 0.8177], ["O", 0.6615, 0.2532, 0.7576], ["Nb", 0.3328, 0.2832, 0.8357], ["O", 0.9178, 0.9465, 0.8868], ["Nb", 0.5074, 0.6055, 0.8394], ["O", 0.3811, 0.9106, 0.3352], ["O", 0.0797, 0.2528, 0.4026], ["Nb", 0.6632, 0.0334, 0.5967], ["O", 0.8665, 0.6951, 0.3685], ["O", 0.0048, 0.2369, 0.6677], ["O", 0.2535, 0.5243, 0.6954], ["O", 0.2315, 0.1862, 0.4415], ["O", 0.6687, 0.0077, 0.6702], ["O", 0.2384, 0.7243, 0.6178], ["O", 0.9726, 0.819, 0.8051], ["O", 0.8323, 0.5175, 0.7605], ["O", 0.915, 0.4927, 0.4104], ["O", 0.5617, 0.1414, 0.3797], ["Nb", 0.0134, 0.3948, 0.403], ["Nb", 0.2925, 0.7527, 0.3782], ["O", 0.4809, 0.4422, 0.8701], ["O", 0.4396, 0.1957, 0.8161], ["O", 0.0012, 0.8314, 0.6978], ["O", 0.6149, 0.0412, 0.2386], ["O", 0.0046, 0.9947, 0.3602], ["O", 0.8057, 0.5334, 0.5052], ["O", 0.2016, 0.2762, 0.542], ["Nb", 0.7372, 0.0166, 0.2715], ["Nb", 0.9657, 0.3493, 0.6232], ["Nb", 0.7762, 0.5258, 0.5826], ["O", 0.333, 0.5796, 0.8491], ["O", 0.0471, 0.6092, 0.87], ["O", 0.0472, 0.3598, 0.4846], ["O", 0.4135, 0.5417, 0.5955], ["O", 0.3186, 0.6425, 0.3299], ["O", 0.9068, 0.1702, 0.2665], ["O", 0.6796, 0.9294, 0.4421], ["O", 0.8709, 0.9625, 0.6602], ["O", 0.3927, 0.5001, 0.2619], ["O", 0.6827, 0.6378, 0.7994], ["O", 0.6132, 0.7192, 0.5002], ["Nb", 0.5702, 0.8553, 0.7328], ["O", 0.4747, 0.7607, 0.6661], ["O", 0.2904, 0.9383, 0.5215], ["O", 0.3201, 0.3103, 0.6395], ["O", 0.8372, 0.2317, 0.4159], ["O", 0.9567, 0.9182, 0.5753], ["O", 0.3683, 0.4457, 0.3817], ["Nb", 0.2424, 0.5547, 0.7776], ["O", 0.3138, 0.3814, 0.7845], ["O", 0.4944, 0.8808, 0.5657], ["O", 0.843, 0.6595, 0.8965], ["Nb", 0.1711, 0.5534, 0.5093], ["O", 0.9552, 0.0416, 0.4877], ["O", 0.5125, 0.9658, 0.7652], ["O", 0.5847, 0.4227, 0.5791], ["O", 0.6357, 0.7436, 0.8792], ["Nb", 0.4186, 0.0931, 0.3316], ["Nb", 0.6738, 0.0763, 0.413], ["O", 0.3507, 0.6505, 0.5164], ["O", 0.2197, 0.0137, 0.3381], ["O", 0.0836, 0.4217, 0.3336], ["O", 0.931, 0.1993, 0.8625], ["O", 0.4225, 0.4254, 0.491], ["Nb", 0.8738, 0.8005, 0.6443], ["Nb", 0.111, 0.9545, 0.7595], ["O", 0.0052, 0.811, 0.2711], ["Nb", 0.2983, 0.1387, 0.6508], ["O", 0.6366, 0.4739, 0.414], ["Nb", 0.1625, 0.8063, 0.5786], ["O", 0.1116, 0.672, 0.5148], ["Nb", 0.0234, 0.1173, 0.8559], ["O", 0.7984, 0.5771, 0.6575], ["O", 0.1336, 0.7618, 0.3758], ["O", 0.1767, 0.5629, 0.4272], ["O", 0.5714, 0.1332, 0.5857], ["O", 0.8383, 0.1881, 0.5865], ["O", 0.1335, 0.4724, 0.586], ["O", 0.7377, 0.9209, 0.7582], ["O", 0.7576, 0.6979, 0.5758], ["O", 0.1887, 0.2639, 0.3064], ["Nb", 0.4531, 0.0969, 0.5253], ["O", 0.4132, 0.8112, 0.435], ["Nb", 0.7048, 0.5683, 0.7281], ["O", 0.0565, 0.4341, 0.7819], ["Nb", 0.2837, 0.4596, 0.3219], ["Nb", 0.4867, 0.1207, 0.7599], ["O", 0.9829, 0.7119, 0.5943], ["O", 0.6867, 0.0072, 0.3433], ["O", 0.3894, 0.2374, 0.3629], ["O", 0.212, 0.9592, 0.6205], ["Nb", 0.3275, 0.6206, 0.635], ["O", 0.3712, 0.1851, 0.5698], ["Nb", 0.8211, 0.5853, 0.4321], ["O", 0.4804, 0.1476, 0.2632], ["Nb", 0.8261, 0.8493, 0.522], ["Nb", 0.0942, 0.2101, 0.4815], ["O", 0.8563, 0.4193, 0.5883], ["Nb", 0.8962, 0.087, 0.716], ["Nb", 0.8674, 0.3747, 0.761], ["O", 0.8527, 0.3677, 0.8464], ["O", 0.27, 0.9612, 0.7577], ["O", 0.989, 0.073, 0.7752], ["O", 0.4799, 0.2273, 0.4707], ["Nb", 0.8228, 0.7665, 0.8543], ["O", 0.9304, 0.415, 0.6865], ["Nb", 0.4014, 0.3802, 0.5702], ["O", 0.2389, 0.7021, 0.7737], ["O", 0.7303, 0.8527, 0.2513], ["O", 0.5487, 0.4282, 0.7203], ["O", 0.5733, 0.0566, 0.4823], ["Nb", 0.0286, 0.8378, 0.3393], ["O", 0.7239, 0.9425, 0.546], ["O", 0.1947, 0.2519, 0.8869], ["O", 0.4801, 0.6845, 0.7681], ["O", 0.445, 0.1519, 0.6883], ["O", 0.8723, 0.7624, 0.4686], ["O", 0.8352, 0.1928, 0.7479], ["O", 0.7118, 0.7221, 0.6895], ["Nb", 0.1706, 0.1534, 0.3646], ["Nb", 0.5396, 0.8259, 0.498], ["H", 0.8035, 0.8355, 0.244], ["H", 0.5397, 0.1108, 0.2468], ["H", 0.9652, 0.2612, 0.2789], ["H", 0.4431, 0.5669, 0.2342], ["H", 0.8819, 0.302, 0.8586], ["H", 0.9946, 0.6475, 0.8846], ["H", 0.0906, 0.6627, 0.8379], ["H", 0.9257, 0.46, 0.8591]]}, "definitions": "The barrier for holes is the channel's valence edge less the insulator's, and that for electrons is the insulator's conduction edge less the channel's. By our own rule, the glass's valence edge passes over one filled level for every 20 anions, which in oxides usually puts it 0.2 to 0.7 eV under the highest, and with nitrogen can put it further. Its conduction edge passes over up to as many empty levels that are spread over fewer than ten atoms.", "run_times": ["r²SCAN and HSE06 on the channel in our DFT code, 2 runs (3 to 12 atoms): 10 to 58 s each on 16 vCPUs (AMD EPYC).", "melt, quench and vibrations of the glass with PET-MAD, 6 runs (98 atoms): 1,696 to 1,790 s each on 4 vCPUs (Intel Xeon).", "r²SCAN relaxation of the glass in our DFT code, 6 runs (98 atoms): 217 to 749 s each on 16 vCPUs (AMD EPYC, Intel Xeon).", "levels of the glass in our DFT code, once with HSE06 and twice with dielectric-dependent PBE0, 6 runs (98 atoms): 242 to 459 s each on 16 vCPUs (AMD EPYC).", "melt and quench of the film with PET-MAD, 16 runs (131 atoms): 1,383 to 2,954 s each on 4 vCPUs (AMD EPYC, Intel Xeon).", "relaxation of the sheet on the film with PET-MAD and D3, 16 runs (167 atoms): 237 to 698 s each on 4 vCPUs (AMD EPYC, Intel Xeon).", "r²SCAN+rVV10 relaxation of the stack in our DFT code, 16 runs (167 atoms): 83 to 204 s each on 16 vCPUs (AMD EPYC, Intel Xeon)."]}